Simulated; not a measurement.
{"formula": "Ba(ClO3)2·H2O", "space_group": "C2/c", "property": "band gap under pressure", "method": {"name": "r²SCAN, from cells of slightly less and more volume with the shape and atoms relaxed, at 0 K", "program": "dft", "known_error": "In our tests of r²SCAN on nine mostly stiff crystals without moments, the gap's dE/d ln V was on average 1.0 eV from the measured one and its dE/dP 7 meV per GPa, though a soft crystal's error per GPa can be many times that."}, "notes": ["The remaining notes are on the crystal's structure and ground state.", "The gap in r²SCAN is typically 20 to 30% too narrow, by our tests."], "caution": "Some of these results are doubtful; see the notes after them.", "values": {"gap_slope_with_pressure_meV_per_GPa": -27.9, "gap_slope_with_log_volume_eV": 0.96, "least_direct_gap_slope_with_log_volume_eV": 1.14, "hydrostatic_bulk_modulus_GPa": 34.3}, "structure": {"cell": {"a": 12.572, "b": 7.858, "c": 8.922, "beta": 131.6}, "sites": [["Ba", "4e", 0, 0.1441, 0.25], ["H", "8f", 0.0419, 0.2715, 0.8651], ["Cl", "8f", 0.1953, 0.4755, 0.6928], ["O", "4e", 0, 0.8008, 0.25], ["O", "8f", 0.1153, 0.3605, 0.1191], ["O", "8f", 0.1523, 0.0174, 0.6364], ["O", "8f", 0.191, 0.4106, 0.5306]], "relaxed_in": "r²SCAN", "starting_structure": "a measured one from the Crystallography Open Database"}, "ground_state": {"method": "r²SCAN", "program": "dft", "energy_above_hull_meV_per_atom": 97, "band_gap_eV": 5.81, "magnetic_order": "none"}, "notes_on_the_results": {"notes": ["With 2% less and more volume (steps of 0.02 in ln V), and the shape and atoms relaxed, the pressure changes by +0.73 and −0.65 GPa, which is a bulk modulus of 34.3 GPa. Each 1% of volume changes a by 0.32%, b by 0.49% and c by 0.24%, and the angles too.", "The r²SCAN gap changes by −20 meV when squeezed and by +18 meV when stretched, so dE/d ln V is 0.96 eV and dE/dP is −27.9 meV per GPa.", "The least direct gap changes by −23 meV when squeezed and by +22 meV when stretched, so its dE/d ln V is 1.14 eV and its dE/dP is −33.1 meV per GPa.", "A slope of under 1 eV in the volume is within the method's error, so even its sign is unsure."]}, "run_times": {"this_property": ["r²SCAN relaxation in a fixed cell, 7 runs (24 atoms, 5×5×5 k-mesh): from 13 s (2 steps) to 32 s (10 steps) on 16 vCPUs (AMD EPYC), summing to 2.8 min.", "r²SCAN single point with band energies, 3 runs (24 atoms, 3×3×3 k-mesh): from 8 s (bands at 28 k-points) to 10 s (bands at 51 k-points) on 16 vCPUs (AMD EPYC), summing to 27 s.", "Together these used 51 vCPU-minutes."]}}